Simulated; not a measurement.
{"formula": "Y8CoCu2", "space_group": "C2/m", "property": "orbital make-up of the electronic states", "method": {"name": "r²SCAN, with Löwdin's projections of the states", "program": "our DFT code", "known_error": "In our tests on 61 crystals, our DFT code and VASP agreed within 0.05 eV on a centre and 1 point on a share nine times in ten, but another choice of orbitals often changes a share by 10 to 60% of itself, and typically moves a centre by 0.1 eV, or by 0.3 for an early metal's d and 0.7 for a metal's p."}, "notes": ["Our DFT code projects the states on free atoms' orbitals, made orthogonal by Löwdin's method, and our own script averages over energy, so counts and shares are approximate.", "A shell's centre is the mean energy of the middle 80% of its filled states, over all its element's atoms, and its marks are the means around their 10% and 90% points. Its count includes its share of the bonds, so a formally empty shell has one too.", "Energies are from the Fermi level, and states are counted down to −12 eV, or −17 for Y 4d. A shell may have gaps between its marks, so its centre is a mean and needn't be a level. Weight in a distant band can pull a mark far out, and the centre too.", "Densities of states are of both spins, and are converged to about 5%, except beside narrow peaks and in dips. Those at the Fermi level are averaged over about 0.1 eV, so beside a steep edge they take in its tail.", "The rest of the states lies in shells that aren't named, such as most elements' outer s, or in no orbital, as between the atoms. Most metals' empty p shells aren't projected on, so their neighbours' counts and shares take in part of that weight.", "The d shell of Y is wide enough to take in part of the neighbours' states, so its weight in the filled states and at the Fermi level can be too high.", "The remaining notes are on the crystal's structure and ground state.", "r²SCAN puts the magnetic metals Cr, Fe and Co too low in energy beside many of their compounds, so one that has been made can seem unstable, most of all where that element is among its competing phases.", "r²SCAN can give a metal moments that are too large, or that the real one lacks, and can choose the wrong order."], "values": {"filled_shells": {"Y 4d": {"electrons_per_atom": 2.1, "centre_eV": -1.23, "lower_mark_eV": -3.1, "upper_mark_eV": -0.2}, "Co 3d": {"electrons_per_atom": 7.8, "centre_eV": -1.89, "lower_mark_eV": -2.9, "upper_mark_eV": -0.9}, "Cu 3d": {"electrons_per_atom": 9.6, "centre_eV": -3.17, "lower_mark_eV": -3.3, "upper_mark_eV": -3.0}}, "states_at_the_fermi_level_per_eV_per_atom": 0.67, "mean_states_per_eV_per_atom_in_ranges_from_the_fermi_level": {"−1.5 to 0 eV": 1.04, "−0.3 to 0 eV": 0.91, "0 to 0.3 eV": 0.66, "0 to 1.5 eV": 0.99}, "shares_at_the_fermi_level_percent": {"Y 4d": 75, "Co 3d": 4, "Cu 3d": 2, "the rest": 20}, "states_at_the_fermi_level_per_eV_per_atom_of_its_element": {"Y 4d": 0.69, "Co 3d": 0.26, "Cu 3d": 0.068}}, "structure": {"cell": {"a": 17.409, "b": 5.124, "c": 6.684, "beta": 107.33}, "sites": [["Y", "4i", 0.0903, 0, 0.4426], ["Y", "4i", 0.1681, 0, 0.9771], ["Y", "4i", 0.3021, 0, 0.6747], ["Y", "4i", 0.4664, 0, 0.205], ["Co", "2a", 0, 0, 0], ["Cu", "4i", 0.3159, 0, 0.2771]], "relaxed_in": "r²SCAN", "starting_structure": "a calculated one from the Alexandria database"}, "ground_state": {"method": "r²SCAN", "program": "our DFT code", "energy_above_hull_meV_per_atom": 31, "magnetic_order": "ferromagnetic"}, "notes_on_the_results": {"notes": ["Within 1.5 eV of the Fermi level the density of states, per eV and atom and averaged over about 0.1 eV, is highest (1.46) at the upper end of that range. Within 1.5 eV of the Fermi level it is lowest (0.57) at +0.45 eV."]}, "run_times": {"this_property": ["Our DFT code, r²SCAN single point with density of states (11 atoms, 294 k-points, 2,156-point k-mesh for the density of states, spin-polarised): 3.2 min on 16 vCPUs (AMD EPYC)."]}}